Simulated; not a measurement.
{"series": "Guests making the same hops into vacancies of amorphous Ta₇₅Si₂₅, in which only the guest changes", "guest": "W", "host": "amorphous Ta₇₅Si₂₅", "what": "One W atom on a site of Ta, hopping into a vacancy of that site's element beside it. A real glass needn't diffuse by vacancies, which can close up, above all when it's warm.", "method": "Plane-wave PAW DFT in our DFT code, in neutral cells at the host's own lattice, with a Gaussian smearing of 0.1 eV and no vibrational terms. r²SCAN relaxed the atoms to about 0.025 eV/Å, and ran climbing-image elastic bands to 0.06, at the one k-point (¼, ¼, ¼) and without the program's default test that a top has only one unstable direction. Its energies are single points with a search for lower electronic states, on a shifted 2×2×2 mesh, with a smooth cutoff centred on 510 eV, and are extrapolated to no smearing. PBEsol and RPBE have the same structures, scaled to the host's volume in that functional, with no relaxation or search of their own, so a very low barrier can come out negative. They start from r²SCAN's state, or for a foreign guest from V to Ni afresh, with a moment on it.", "search": "The learned potential PET-MAD-S 1.6 tried 24 random vacancies, each with up to three of its nearest like atoms. 19 stayed open at both ends of a hop with a barrier, and each took its easiest such hop. r²SCAN ran 12 of them for the host's own atom, and these are among those that it confirmed. So they aren't a fair sample of all its sites, and probably favour that atom over a guest. A guest starts from that atom's band. The potential also relaxed three bowed paths for it, and r²SCAN ran the lowest that went another way, if that was about as low. Other neighbours' hops, and the vacancy's way back round the guest, weren't tried.", "definitions": "The substitution energy is that of exchanging a host atom for the guest, with both elements as reservoirs. It and the binding count from any lower state to which the host relaxed once its atom was put back (host_settled_by_eV). A vacancy's formation energy is against its own element too. The binding is positive where the guest makes the vacancy cheaper to form. The barrier is the path's top over its start. The activation over the host's own atom is the guest's barrier, less that atom's on the same hop and less the binding. An element's reference is its crystal, relaxed in each functional: body-centred cubic W; body-centred cubic Ta. A rate is (kT/h) exp(−barrier/kT), with that prefactor assumed, for a guest that is already at the start. It ignores the hop back, and so is no rate of diffusion. Neighbours lie within 0.45 Å of the sum of the two covalent radii. Charges and volumes are Bader's, and are null where the program warned of unstable basins at or beside the guest, and for Be, whose charges proved erratic. Moments are Hirshfeld's, and in a host that is otherwise no magnet a small one on the cell alone may be an artefact. atoms_near lists those within 3.6 Å of the guest, by their x, y and z from it in Å. band is at the one k-point, and gives each image's distance of the guest from its start in Å, and its energy in eV. Of the other bands, an unfinished one was usually stopped as too high, so its top is no saddle, and one to no well ends under 0.05 eV below its top. band's_warnings are the program's own codes. estimated_change_at_a_relaxed_volume_eV comes from the pressures and the bulk modulus, and isn't included in any value.", "lab_check": "This sort of host hasn't been checked. In metallic glasses, changes between guests in the main method's mean activation over the host's own atom missed those in measured activation energies of diffusion by 105% of their size.", "known_errors": "Sites differ, and one guest's barriers in one host scatter by a median 60% of their mean. A missed path leaves a barrier too high. Twice as many bowed paths from another seed moved 48 barriers by a mean of 0.000 eV (0.0% of their mean size). Going from the one k-point to the mesh moved 1309 barriers of voids and vacancies by a mean of 0.05 eV (5% of their mean size), and a 3×3×3 mesh then moved 16 voids' barriers by a mean of 0.02 eV (1% of their mean size). VASP's r²SCAN, on the same structures, differed from 23 barriers by a mean of 0.005 eV (0.5% of their mean size). The test of a top's order left 13 voids' barriers unchanged, 12 of them in metallic glasses. Three more, in trial cells of nitrides, gave no comparison, as the repeat found a lower start. No larger cell was tried.", "the_host": {"cells": "3 periodic cells with no surface, chosen from four or five for a low energy and no strong Bragg peak, though so small a cell can be partly ordered or demixed. Learned potentials quenched them from the melt (NEP89, under 1 GPa, at about 4 and 60 K/ps). The learned PET-MAD-S 1.6 annealed each briefly and kept whichever of 770 or more local disturbances, swaps of unlike atoms among them, lowered it, and r²SCAN relaxed it to about zero stress. Such a glass can still settle further, and a deposited film can be more porous, less pure or crystalline.", "atoms_in_a_cell": {"Si": 25, "Ta": 75}, "in_r²SCAN_without_spin": {"density_g_cm3": 13.92, "one_cell's_rough_bulk_modulus_GPa": 210, "states_at_the_Fermi_level_per_eV_and_atom": 0.59, "mean_Bader_charges_e": {"Si": -1.31, "Ta": 0.44}}}, "over_the_hops": {"on_Ta_sites": {"substitution_energy_eV": {"count": 4, "mean": {"r²SCAN": 0.11, "PBEsol": 0.08, "RPBE": 0.1}, "r²SCAN's_range": [-0.1, 0.39], "r²SCAN's_standard_error": 0.11, "methods'_agreement_beyond_0.05_eV": {"on_each_member's_sign": {"agree": 3, "disagree": 0, "too_close_to_tell": 1}, "on_each_pair's_order": {"agree": 5, "disagree": 0, "too_close_to_tell": 1}}}, "binding_to_the_vacancy_eV": {"count": 4, "mean": {"r²SCAN": -0.12, "PBEsol": -0.12, "RPBE": -0.11}, "r²SCAN's_range": [-0.38, 0.03], "r²SCAN's_standard_error": 0.1, "methods'_agreement_beyond_0.05_eV": {"on_each_member's_sign": {"agree": 2, "disagree": 0, "too_close_to_tell": 2}, "on_each_pair's_order": {"agree": 5, "disagree": 0, "too_close_to_tell": 1}}}, "barrier_eV": {"count": 4, "mean": {"r²SCAN": 0.99, "PBEsol": 0.84, "RPBE": 0.91}, "r²SCAN's_range": [0.62, 1.2], "r²SCAN's_standard_error": 0.13, "methods'_agreement_beyond_0.05_eV": {"on_each_member's_sign": {"agree": 4, "disagree": 0}, "on_each_pair's_order": {"agree": 5, "disagree": 0, "too_close_to_tell": 1}}}, "activation_over_the_host's_own_atom_eV": {"count": 4, "mean": {"r²SCAN": 0.63, "PBEsol": 0.56, "RPBE": 0.57}, "r²SCAN's_range": [0.45, 0.92], "r²SCAN's_standard_error": 0.1, "methods'_agreement_beyond_0.05_eV": {"on_each_member's_sign": {"agree": 4, "disagree": 0}, "on_each_pair's_order": {"agree": 4, "disagree": 0, "too_close_to_tell": 2}}}}}, "hops": [{"hop": 1, "cell": 1, "between_sites_of": "Ta", "barrier_eV": {"r²SCAN": 0.62, "PBEsol": 0.51, "RPBE": 0.61}, "end_over_start_eV": {"r²SCAN": -0.12, "PBEsol": -0.24, "RPBE": -0.09}, "substitution_energy_eV": {"r²SCAN": -0.05, "PBEsol": -0.08, "RPBE": -0.06}, "binding_to_the_vacancy_eV": {"r²SCAN": -0.38, "PBEsol": -0.4, "RPBE": -0.33}, "activation_over_the_host's_own_atom_eV": {"r²SCAN": 0.92, "PBEsol": 0.88, "RPBE": 0.87}, "barrier_of_the_host's_own_atom_eV": {"r²SCAN": 0.08, "PBEsol": 0.02, "RPBE": 0.08}, "vacancy's_formation_energy_with_no_guest_eV": {"r²SCAN": 2.82, "PBEsol": 2.83, "RPBE": 2.61}, "log10_of_the_hop's_rate_per_s": {"100 °C": {"r²SCAN": 4.5, "PBEsol": 6.0, "RPBE": 4.6, "spread": 1.5}, "400 °C": {"r²SCAN": 8.5, "PBEsol": 9.3, "RPBE": 8.6, "spread": 0.8}}, "in_r²SCAN": {"with_no_vacancy": {"distance_from_the_site_Å": 0.0, "neighbours": {"Si": {"count": 2, "shortest_Å": 2.52, "mean_Å": 2.53}, "Ta": {"count": 10, "shortest_Å": 2.62, "mean_Å": 2.91}}, "charge_e": -0.74, "volume_Å³": 18.9, "moment_μB": 0.0}, "at_the_start": {"neighbours": {"Si": {"count": 2, "shortest_Å": 2.49, "mean_Å": 2.53}, "Ta": {"count": 9, "shortest_Å": 2.65, "mean_Å": 2.95}}, "charge_e": -0.55, "volume_Å³": 20.5, "moment_μB": 0.0, "atoms_near": "Si -0.65 -1.78 -1.61; Si -1.61 1.99 0.16; Ta -1.83 0.14 1.91; Ta 1.38 0.06 -2.28; Ta 0.70 2.54 -1.08; Ta -1.15 -2.49 0.92; Ta 2.65 1.04 0.68; Ta 0.40 1.92 2.27; Ta -1.60 0.61 -2.51; Ta 0.81 -1.42 2.77; Ta -3.24 -0.49 -0.49"}, "at_the_top": {"neighbours": {"Si": {"count": 2, "shortest_Å": 2.68, "mean_Å": 2.71}, "Ta": {"count": 9, "shortest_Å": 2.71, "mean_Å": 3.15}}, "charge_e": -0.27, "volume_Å³": 21.5, "moment_μB": 0.0, "atoms_near": "Si -1.73 -0.65 -1.95; Ta -0.33 -0.50 2.64; Si 2.43 -0.07 -1.26; Ta 1.61 2.18 0.41; Ta 0.31 1.12 -2.55; Ta -2.35 -1.47 0.47; Ta 2.88 -0.12 1.37; Ta -2.71 0.99 1.48; Si 1.55 -2.14 1.95; Ta -0.69 2.85 1.88"}, "moving_most_across_the_top": "the guest", "at_the_end": {"neighbours": {"Si": {"count": 4, "shortest_Å": 2.57, "mean_Å": 2.75}, "Ta": {"count": 10, "shortest_Å": 2.79, "mean_Å": 3.14}}, "charge_e": -0.14, "volume_Å³": 19.5, "moment_μB": 0.0}, "jump_Å": 2.74, "neighbours_left_behind": 6, "other_atoms_that_moved_over_1_Å": [], "band": [[0.0, 0.0], [0.5, 0.33], [1.0, 0.48], [1.5, 0.6], [2.2, 0.15], [2.4, -0.2], [2.7, -0.2]], "moved_with_spin": false, "rise_in_the_cell's_pressure_from_start_to_top_GPa": -0.5, "estimated_change_at_a_relaxed_volume_eV": {"barrier": -0.03}}}, {"hop": 2, "cell": 1, "between_sites_of": "Ta", "barrier_eV": {"r²SCAN": 1.2, "PBEsol": 1.06, "RPBE": 1.07}, "end_over_start_eV": {"r²SCAN": -0.53, "PBEsol": -0.69, "RPBE": -0.49}, "substitution_energy_eV": {"r²SCAN": 0.39, "PBEsol": 0.33, "RPBE": 0.36}, "binding_to_the_vacancy_eV": {"r²SCAN": 0.02, "PBEsol": 0.03, "RPBE": 0.01}, "activation_over_the_host's_own_atom_eV": {"r²SCAN": 0.57, "PBEsol": 0.52, "RPBE": 0.51}, "barrier_of_the_host's_own_atom_eV": {"r²SCAN": 0.61, "PBEsol": 0.51, "RPBE": 0.55}, "vacancy's_formation_energy_with_no_guest_eV": {"r²SCAN": 3.33, "PBEsol": 3.31, "RPBE": 3.03}, "log10_of_the_hop's_rate_per_s": {"100 °C": {"r²SCAN": -3.3, "PBEsol": -1.4, "RPBE": -1.5, "spread": 1.9}, "400 °C": {"r²SCAN": 4.2, "PBEsol": 5.2, "RPBE": 5.1, "spread": 1.0}}, "in_r²SCAN": {"with_no_vacancy": {"distance_from_the_site_Å": 0.0, "neighbours": {"Si": {"count": 3, "shortest_Å": 2.47, "mean_Å": 2.53}, "Ta": {"count": 11, "shortest_Å": 2.72, "mean_Å": 3.15}}, "charge_e": -0.29, "volume_Å³": 18.9, "moment_μB": 0.0}, "at_the_start": {"neighbours": {"Si": {"count": 3, "shortest_Å": 2.44, "mean_Å": 2.53}, "Ta": {"count": 10, "shortest_Å": 2.7, "mean_Å": 3.17}}, "charge_e": -0.31, "volume_Å³": 19.9, "moment_μB": 0.0, "atoms_near": "Si 2.07 0.41 1.23; Si -1.88 1.52 0.56; Si -1.21 -0.51 -2.31; Ta 0.64 -2.20 -1.42; Ta 1.02 -1.91 1.95; Ta -1.66 -0.48 2.35; Ta -2.79 -0.95 -0.23; Ta 0.10 2.44 1.88; Ta 2.33 1.80 -1.07; Ta -0.21 3.16 -1.18; Ta -1.05 -3.25 0.61; Ta 3.19 -0.69 -1.31; Ta -2.60 1.64 -1.86"}, "at_the_top": {"neighbours": {"Si": {"count": 4, "shortest_Å": 2.49, "mean_Å": 2.85}, "Ta": {"count": 9, "shortest_Å": 2.62, "mean_Å": 3.21}}, "charge_e": -0.17, "volume_Å³": 20.6, "moment_μB": 0.0, "atoms_near": "Si -1.81 -1.45 -0.89; Ta 2.19 1.28 0.66; Ta -0.55 2.64 0.32; Ta 0.26 -2.76 0.24; Si -1.89 0.65 1.94; Si -1.37 1.74 -2.10; Si 1.45 -0.36 2.68; Ta -2.93 0.88 -0.33; Ta 2.86 -1.33 0.30; Ta 1.26 2.28 -2.33"}, "moving_most_across_the_top": "the guest", "at_the_end": {"neighbours": {"Si": {"count": 3, "shortest_Å": 2.53, "mean_Å": 2.67}, "Ta": {"count": 10, "shortest_Å": 2.75, "mean_Å": 3.1}}, "charge_e": -0.28, "volume_Å³": 19.8, "moment_μB": 0.0}, "jump_Å": 2.99, "neighbours_left_behind": 7, "other_atoms_that_moved_over_1_Å": [], "band": [[0.0, 0.0], [0.4, 0.16], [1.0, 0.64], [1.8, 1.11], [2.4, 0.58], [2.8, -0.1], [3.0, -0.54], [3.0, -0.59]], "moved_with_spin": false, "rise_in_the_cell's_pressure_from_start_to_top_GPa": -0.1, "estimated_change_at_a_relaxed_volume_eV": {"barrier": -0.01}}}, {"hop": 3, "cell": 2, "between_sites_of": "Ta", "barrier_eV": {"r²SCAN": 0.99, "PBEsol": 0.75, "RPBE": 0.93}, "end_over_start_eV": {"r²SCAN": -1.25, "PBEsol": -1.4, "RPBE": -1.22}, "substitution_energy_eV": {"r²SCAN": -0.1, "PBEsol": -0.09, "RPBE": -0.11}, "binding_to_the_vacancy_eV": {"r²SCAN": 0.03, "PBEsol": 0.0, "RPBE": 0.03}, "activation_over_the_host's_own_atom_eV": {"r²SCAN": 0.56, "PBEsol": 0.42, "RPBE": 0.49}, "barrier_of_the_host's_own_atom_eV": {"r²SCAN": 0.41, "PBEsol": 0.32, "RPBE": 0.41}, "vacancy's_formation_energy_with_no_guest_eV": {"r²SCAN": 3.22, "PBEsol": 3.25, "RPBE": 3.02}, "log10_of_the_hop's_rate_per_s": {"100 °C": {"r²SCAN": -0.5, "PBEsol": 2.8, "RPBE": 0.3, "spread": 3.3}, "400 °C": {"r²SCAN": 5.7, "PBEsol": 7.5, "RPBE": 6.2, "spread": 1.8}}, "in_r²SCAN": {"with_no_vacancy": {"distance_from_the_site_Å": 0.0, "neighbours": {"Si": {"count": 1, "shortest_Å": 2.43, "mean_Å": 2.43}, "Ta": {"count": 12, "shortest_Å": 2.58, "mean_Å": 3.0}}, "charge_e": -0.89, "volume_Å³": 19.5, "moment_μB": 0.0}, "at_the_start": {"neighbours": {"Si": {"count": 1, "shortest_Å": 2.42, "mean_Å": 2.42}, "Ta": {"count": 11, "shortest_Å": 2.61, "mean_Å": 3.0}}, "charge_e": -0.9, "volume_Å³": 21.2, "moment_μB": 0.0, "atoms_near": "Si -1.05 -0.62 -2.10; Ta 1.41 0.90 2.00; Ta 1.77 -1.99 0.30; Ta 1.41 0.04 -2.32; Ta -1.48 -0.26 2.35; Ta -1.39 -2.48 0.09; Ta 1.53 2.43 -0.29; Ta -1.41 2.07 -1.50; Ta -2.96 -0.32 -0.35; Ta 3.38 0.20 -0.36; Ta 0.50 -2.73 -2.08"}, "at_the_top": {"neighbours": {"Si": {"count": 1, "shortest_Å": 2.76, "mean_Å": 2.76}, "Ta": {"count": 10, "shortest_Å": 2.54, "mean_Å": 3.16}}, "charge_e": -0.37, "volume_Å³": 21.4, "moment_μB": 0.0, "atoms_near": "Ta 2.12 -0.40 1.33; Ta -0.78 1.08 -2.25; Ta -0.80 -1.59 1.98; Si -0.14 -1.64 -2.21; Ta 2.35 1.40 -0.86; Ta -2.39 -1.47 -0.99; Si -2.93 -0.25 1.24; Si 0.53 0.21 3.17; Ta 1.29 2.51 1.98; Ta -1.69 1.35 2.85"}, "moving_most_across_the_top": "the guest", "at_the_end": {"neighbours": {"Si": {"count": 3, "shortest_Å": 2.6, "mean_Å": 2.74}, "Ta": {"count": 11, "shortest_Å": 2.69, "mean_Å": 3.13}}, "charge_e": -0.31, "volume_Å³": 20.0, "moment_μB": 0.0}, "jump_Å": 2.85, "neighbours_left_behind": 7, "other_atoms_that_moved_over_1_Å": [], "band": [[0.0, 0.0], [0.3, 0.37], [1.0, 0.9], [1.5, 0.96], [2.0, 0.26], [2.7, -1.08], [2.9, -1.32]], "moved_with_spin": false, "rise_in_the_cell's_pressure_from_start_to_top_GPa": -0.62, "estimated_change_at_a_relaxed_volume_eV": {"barrier": -0.04}}}, {"hop": 4, "cell": 3, "between_sites_of": "Ta", "barrier_eV": {"r²SCAN": 1.13, "PBEsol": 1.06, "RPBE": 1.04}, "end_over_start_eV": {"r²SCAN": 0.26, "PBEsol": 0.26, "RPBE": 0.22}, "substitution_energy_eV": {"r²SCAN": 0.22, "PBEsol": 0.18, "RPBE": 0.2}, "binding_to_the_vacancy_eV": {"r²SCAN": -0.15, "PBEsol": -0.11, "RPBE": -0.14}, "activation_over_the_host's_own_atom_eV": {"r²SCAN": 0.45, "PBEsol": 0.41, "RPBE": 0.4}, "barrier_of_the_host's_own_atom_eV": {"r²SCAN": 0.83, "PBEsol": 0.76, "RPBE": 0.78}, "vacancy's_formation_energy_with_no_guest_eV": {"r²SCAN": 1.88, "PBEsol": 1.84, "RPBE": 1.73}, "log10_of_the_hop's_rate_per_s": {"100 °C": {"r²SCAN": -2.4, "PBEsol": -1.4, "RPBE": -1.2, "spread": 1.2}, "400 °C": {"r²SCAN": 4.7, "PBEsol": 5.2, "RPBE": 5.4, "spread": 0.7}}, "in_r²SCAN": {"with_no_vacancy": {"distance_from_the_site_Å": 0.0, "neighbours": {"Si": {"count": 4, "shortest_Å": 2.43, "mean_Å": 2.62}, "Ta": {"count": 10, "shortest_Å": 2.62, "mean_Å": 3.06}}, "charge_e": -0.3, "volume_Å³": 17.7, "moment_μB": 0.0}, "at_the_start": {"neighbours": {"Si": {"count": 4, "shortest_Å": 2.41, "mean_Å": 2.63}, "Ta": {"count": 10, "shortest_Å": 2.69, "mean_Å": 3.13}}, "charge_e": -0.23, "volume_Å³": 18.6, "moment_μB": 0.0, "atoms_near": "Si -0.32 -0.98 2.18; Si -0.35 -0.93 -2.37; Ta 1.09 2.42 0.46; Si 2.69 0.21 0.05; Si -0.59 2.34 -1.50; Ta -2.63 -0.72 0.96; Ta 1.72 1.04 -2.24; Ta -1.87 2.21 0.86; Ta 2.02 -1.72 -1.53; Ta -2.64 0.31 -1.54; Ta 1.87 -2.16 1.50; Ta 2.02 0.51 2.59; Ta -0.08 -3.36 -0.50"}, "at_the_top": {"neighbours": {"Si": {"count": 3, "shortest_Å": 2.43, "mean_Å": 2.64}, "Ta": {"count": 10, "shortest_Å": 2.67, "mean_Å": 3.2}}, "charge_e": -0.3, "volume_Å³": 20.1, "moment_μB": 0.0, "atoms_near": "Si -0.14 0.29 2.41; Si -0.25 0.27 -2.43; Ta 2.14 -0.77 -1.39; Ta -2.54 0.27 1.14; Ta 1.96 -1.20 1.74; Ta 0.29 -2.88 -0.19; Si 2.76 1.20 0.18; Ta -2.51 1.29 -1.38; Ta 1.80 2.05 -2.04; Ta -2.33 -1.46 -2.02; Ta 1.11 3.34 0.60; Ta -0.57 -2.30 2.67"}, "moving_most_across_the_top": "the guest", "at_the_end": {"neighbours": {"Si": {"count": 2, "shortest_Å": 2.59, "mean_Å": 2.72}, "Ta": {"count": 11, "shortest_Å": 2.62, "mean_Å": 3.09}}, "charge_e": -0.34, "volume_Å³": 19.9, "moment_μB": 0.0}, "jump_Å": 2.6, "neighbours_left_behind": 7, "other_atoms_that_moved_over_1_Å": ["Ta 1.1"], "band": [[0.0, 0.0], [0.0, 0.06], [0.3, 0.44], [1.1, 1.12], [1.7, 0.68], [2.0, 0.67], [2.4, 0.39], [2.6, 0.21]], "moved_with_spin": false, "rise_in_the_cell's_pressure_from_start_to_top_GPa": 0.1, "estimated_change_at_a_relaxed_volume_eV": {"barrier": 0.01}}}], "run_times": ["r²SCAN relaxations and elastic bands in our DFT code, for a hop into a vacancy, 7 runs (99 atoms): 26 to 43 s each on one H200.", "searches for lower electronic states, and single points in r²SCAN, PBEsol and RPBE, in our DFT code, 10 runs (99 to 100 atoms): 44 to 132 s each on one H200.", "a search for paths on the learned potential PET-MAD-S 1.6, 4 runs (99 atoms): 612 to 944 s each on 4 vCPUs (AMD EPYC).", "r²SCAN relaxations in our DFT code, of a guest on the host's site, 4 runs (100 atoms): 255 to 346 s each on 8 vCPUs (AMD EPYC).", "searches for lower electronic states, and single points in r²SCAN, PBEsol and RPBE, in our DFT code, 4 runs (100 atoms): 1,258 to 1,830 s each on 16 vCPUs (AMD EPYC).", "r²SCAN relaxations and elastic bands in our DFT code, for a hop into a vacancy (99 atoms): 42 s on one H100.", "r²SCAN relaxation of an element's crystal in our DFT code, 2 runs (1 atoms): 9 to 11 s each on 8 vCPUs (AMD EPYC).", "PBEsol relaxation of an element's crystal in our DFT code, 2 runs (1 atoms): 7 to 8 s each on 8 vCPUs (AMD EPYC).", "RPBE relaxation of an element's crystal in our DFT code, 2 runs (1 atoms): 8 to 9 s each on 8 vCPUs (AMD EPYC).", "searches for lower electronic states, and single points in r²SCAN, PBEsol and RPBE, in our DFT code (100 atoms): 52 s on one H100."]}